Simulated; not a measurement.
{"formula": "HfMnSi2", "space_group": "Pbam", "property": "magnetic ground state among collinear orders", "method": {"name": "r²SCAN", "program": "dft", "known_error": "On metals of V to Ni other than oxides and halides in our tests, it told rightly whether a magnet has a net moment or is an antiferromagnet in 82 of 96, made strong magnets' net moments 14% too large on average, and gave moments to 13 of 22 that have no magnetic order. Its competing phases and elements may have used any of our builds. Put on one zero, their energies agreed within 0.13 meV per atom in nine of ten, but about one magnetic run in fifty ended in another state."}, "notes": ["The moments are spins alone, and a site's is that within a sphere whose radius is about 0.4 of its atom's shortest bond.", "A label such as Hf2 counts that element's sites, in the structure's order.", "The values with spin–orbit coupling rest on a further run, with no atom moved and the spins started along c. All the others leave it out.", "Plain r²SCAN's moments in the antiferromagnetic metals that we tested were about right where the measured ones are large, but 1 to 2 μB too high where those are about 2 μB or less. Plain r²SCAN also gives moments, small or large, to many metals that have no magnetic order."], "caution": "Some of these results are doubtful; see the notes after them.", "values": {"magnetic_order": "antiferromagnetic", "kind_of_order_is_decided_in_this_method": true, "net_moment_μB_per_formula_unit": 0.0, "site_moments_μB": {"Hf2": [0.05, -0.05], "Mn1": [1.92, -1.92], "Mn2": [2.1, -2.1]}, "with_spin_orbit": {"sizes_of_spin_moments_μB": {"Mn": {"from": 1.91, "to": 2.09}}}, "without_it_on_the_same_k_points": {"sizes_of_spin_moments_μB": {"Mn": {"from": 1.91, "to": 2.09}}}, "list_of_orders": [{"order": "the ground state's order (spins opposed in none of the Mn1–Mn2 pairs at 2.57 Å, all of the Mn1–Mn1 pairs at 3.85 Å, all of the Mn2–Mn2 pairs at 3.96 Å and all of the Mn1–Mn2 pairs at 4.46 Å)", "energy_meV_per_magnetic_atom": -53}, {"order": "spins opposed in none of the Mn1–Mn2 pairs at 2.57 Å, all of the Mn1–Mn1 pairs at 3.85 Å, none of the Mn2–Mn2 pairs at 3.96 Å and half of the Mn1–Mn2 pairs at 4.46 Å", "energy_meV_per_magnetic_atom": -39}, {"order": "spins opposed in none of the Mn1–Mn2 pairs at 2.57 Å, all of the Mn1–Mn1 pairs at 3.85 Å, all of the Mn2–Mn2 pairs at 3.96 Å and none of the Mn1–Mn2 pairs at 4.46 Å", "energy_meV_per_magnetic_atom": -16.3}, {"order": "parallel spins", "energy_meV_per_magnetic_atom": 0}, {"order": "spins opposed in all of the Mn1–Mn2 pairs at 2.57 Å, all of the Mn1–Mn1 pairs at 3.85 Å, all of the Mn2–Mn2 pairs at 3.96 Å and none of the Mn1–Mn2 pairs at 4.46 Å", "energy_meV_per_magnetic_atom": 122}]}, "structure": {"cell": {"a": 8.973, "b": 9.773, "c": 7.866}, "sites": [["Hf", "4g", 0.169, 0.1805, 0], ["Hf", "8i", 0.1734, 0.4523, 0.246], ["Mn", "4e", 0, 0, 0.2449], ["Mn", "8i", 0.0833, 0.7489, 0.2483], ["Si", "4g", 0.0384, 0.6184, 0], ["Si", "4g", 0.1243, 0.8965, 0], ["Si", "4h", 0.0438, 0.6218, 0.5], ["Si", "4h", 0.1101, 0.8972, 0.5], ["Si", "8i", 0.1656, 0.1804, 0.3507]], "relaxed_in": "r²SCAN", "starting_structure": "a calculated one from the Materials Project"}, "ground_state": {"method": "r²SCAN", "program": "dft", "energy_above_hull_meV_per_atom": 0}, "notes_on_the_results": {"notes": ["By their coarse meshes of k-points, the list's energies can be several meV off.", "Spins are parallel out to 2.57 Å, and opposed in all of the Mn1–Mn1 pairs at 3.85 Å and in all of the Mn2–Mn2 pairs at 3.91 Å.", "This is the lowest state found from 77 collinear starts. The list's distances and energies, per Mn, are from rougher runs with fewer k-points, on one structure close to the final one. With the two compared states relaxed and with the full k-points, this state lies 39 meV per Mn below parallel spins. The list leaves out further states, from −2.3 up."]}}